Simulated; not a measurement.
{"formula": "C34H28O16", "space_group": "P-1", "property": "refractive index and optical absorption", "method": {"name": "r²SCAN+rVV10 by independent particles, moved to HSE06's gap, without excitons, local fields, phonons or spin–orbit coupling", "program": "dft", "known_error": "In our tests on three crystals of molecules or rare-gas atoms the refractive index was 6 to 9% too high, partly because their relaxed cells are denser than the measured ones."}, "notes": ["Local fields, which are strong in a molecule or a molecular ion, would lower the index most along its bonds, and can halve the birefringence, though they hardly changed a carbonate's.", "The onsets rest on HSE06's gap, which is too narrow in such crystals, and leave out excitons, which lower a real edge and so take back much of that error, or reverse it. In our two tests, that gap lay 0.3 and 0.4 eV above the measured edge of absorption.", "Coordinates of k are in the reciprocal axes of the conventional cell."], "caution": "Some of these results are doubtful; see the notes after them.", "structure": {"cell": {"a": 5.693, "b": 11.862, "c": 11.99, "alpha": 115.08, "beta": 96.82, "gamma": 96.09}, "sites": [["C", "2i", 0.0136, 0.0182, 0.2919], ["C", "2i", 0.0165, 0.7007, 0.7832], ["C", "2i", 0.0514, 0.1087, 0.2361], ["C", "2i", 0.0552, 0.7857, 0.7282], ["C", "2i", 0.1334, 0.2785, 0.1312], ["C", "2i", 0.1518, 0.5931, 0.7522], ["C", "2i", 0.1767, 0.3667, 0.0736], ["C", "2i", 0.2043, 0.0823, 0.1451], ["C", "2i", 0.2235, 0.7619, 0.6375], ["C", "2i", 0.2527, 0.1715, 0.0943], ["C", "2i", 0.2694, 0.12, 0.678], ["C", "2i", 0.2897, 0.4362, 0.591], ["C", "2i", 0.3045, 0.5792, 0.116], ["C", "2i", 0.2996, 0.7765, 0.4555], ["C", "2i", 0.3091, 0.9747, 0.1056], ["C", "2i", 0.4164, 0.1521, 0.0137], ["C", "2i", 0.471, 0.954, 0.0226], ["H", "2i", 0.1914, 0.2042, 0.725], ["H", "2i", 0.2005, 0.0748, 0.5775], ["H", "2i", 0.2309, 0.5454, 0.0174], ["H", "2i", 0.2673, 0.3644, 0.6249], ["H", "2i", 0.2359, 0.6637, 0.1718], ["H", "2i", 0.2557, 0.3928, 0.4895], ["H", "2i", 0.2243, 0.821, 0.4], ["H", "2i", 0.2713, 0.906, 0.1413], ["H", "2i", 0.3031, 0.6771, 0.397], ["H", "2i", 0.4696, 0.4925, 0.6289], ["H", "2i", 0.4641, 0.1426, 0.6964], ["H", "2i", 0.4584, 0.2193, 0.9771], ["H", "2i", 0.4792, 0.8267, 0.5067], ["H", "2i", 0.5001, 0.5959, 0.1307], ["O", "2i", 0.1159, 0.5187, 0.6296], ["O", "2i", 0.1398, 0.786, 0.5424], ["O", "2i", 0.1753, 0.9929, 0.3481], ["O", "2i", 0.1674, 0.3312, 0.962], ["O", "2i", 0.216, 0.0333, 0.7305], ["O", "2i", 0.2304, 0.4869, 0.1594], ["O", "2i", 0.2811, 0.5777, 0.8305], ["O", "2i", 0.4119, 0.7258, 0.6486]], "relaxed_in": "r²SCAN+rVV10", "starting_structure": "a measured one from the Crystallography Open Database"}, "values": {"refractive_index_at_long_wavelengths": 1.88, "electronic_permittivity": 3.55, "refractive_index_at_589_nm": 2.01, "refractive_index_at_589_nm_by_polarisation": {"at 50° from a": 1.58, "at 24° from c": 1.84, "at 40° from a": 2.5}, "birefringence_at_long_wavelengths": 0.579, "birefringence_at_589_nm": 0.917, "abbe_number": null, "onset_of_direct_absorption_at_1_per_μm_eV": 1.64, "onset_above_band_gap_eV": 0.01, "onset_of_direct_absorption_at_10_per_μm_eV": 3.07, "direct_absorption_at_589_nm_per_μm": 2.0, "efficiency_of_an_ideal_solar_cell_0.5_μm_thick_by_direct_absorption_percent": 20.0}, "ground_state": {"method": "r²SCAN+rVV10", "program": "dft", "energy_above_hull_meV_per_atom": 240, "magnetic_order": "none"}, "notes_on_the_results": {"notes": ["Every transition is moved up by 0.48 eV, which makes the least direct gap 1.64 eV, as in HSE06. That is also its band gap, to within 0.02 eV.", "The transition across r²SCAN+rVV10's least direct gap, at the zone-boundary point k = (0.5, 0, 0), is weak: its Kane energy 2|p|²/m is 0.11 eV, as a mean over polarisations. The first transition at that point whose mean Kane energy is 1 eV or more lies 1.48 eV higher.", "Some polarisation reaches 1 per μm at 1.64 eV, but from 2.36 to 2.90 eV none does, and only at 3.86 eV do they all. The first polarisation lies at 45° from c and the last at 52° from a, 71° apart. In between, the strongest absorption falls back to 0.00 per μm, at 2.48 eV.", "Up to 9 eV, the mean ε₂, smoothed by 0.1 eV, has 5 peaks, of which the lowest in energy and the most prominent are 0.50 at 2.2 eV, 8.4 at 3.4 eV, 1.3 at 4.7 eV and 1.9 at 7.5 eV.", "Light of 589 nm lies above the direct gap, so the index there is the real part of a complex one, which we haven't tested and which can change fast with the wavelength. The mean index rises by 0.1235 from 656 to 486 nm, for an Abbe number of 8.2, which doesn't count, since the crystal absorbs at or near those wavelengths.", "Sunlight (AM1.5G) offers 24.5 mA/cm² above the band gap of 1.63 eV, of which a film 500 nm thick on a mirror, with no reflection at its front, absorbs 16.4. With only the radiative loss of a perfect absorber with that gap, a film's efficiency would be 20.0%.", "A weaker band lies below the main absorption, and the onset at 1 per μm may be either's.", "The remaining notes are on the crystal's structure and ground state.", "Its volume ends 7% smaller than in the measured structure from which it began. The calculation leaves out thermal and zero-point expansion.", "In our tests on crystals of molecules, so narrow a gap in r²SCAN+rVV10 was typically 25 to 40% narrower than HSE06's, which may itself be too narrow."]}, "run_times": {"this_property": ["HSE06 single point with band energies (78 atoms, 12 k-points, bands at 4 k-points): 47 s on 32 vCPUs (Intel Xeon).", "r²SCAN+rVV10 single point with independent-particle optics (78 atoms, 36 k-points, 18-point k-mesh for the optics, 310 bands, k·p interpolation between the k-points): 64 s on 16 vCPUs (AMD EPYC).", "r²SCAN+rVV10 single point with independent-particle optics (78 atoms, 36 k-points, 1 k-point for the optics, 92 empty bands): 36 s on 16 vCPUs (AMD EPYC).", "Together these used 52 vCPU-minutes."]}}